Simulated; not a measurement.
{"formula": "C8H2O3Cl2", "space_group": "C2/c", "property": "effective masses", "method": {"name": "r²SCAN+rVV10 without spin–orbit coupling or phonons, as the bare bands' conductivity masses, averaged over each edge's carriers at 300 K", "program": "The DFT code and BoltzTraP2 26.3.1"}, "notes": ["A carrier's mass is the harmonic mean over directions.", "The distance to the next band is the least at one k-point, among the states within 0.1 eV of the edge.", "Values are capped at 50 mₑ. A heavier mass is only rough, and the interpolation's noise can make it far too light.", "The remaining notes are on the crystal's structure and ground state.", "In a crystal of molecules, the gap in r²SCAN+rVV10 was typically 35 to 45% narrower than by G₀W₀ in our tests."], "structure": {"cell": {"a": 11.602, "b": 8.867, "c": 7.182, "beta": 90.82}, "sites": [["C", "8f", 0.0538, 0.2337, 0.2939], ["C", "8f", 0.0557, 0.4998, 0.7908], ["C", "8f", 0.0866, 0.0761, 0.3274], ["C", "8f", 0.1115, 0.3657, 0.3364], ["H", "8f", 0.196, 0.3681, 0.4026], ["O", "4e", 0, -0.0141, 0.25], ["O", "8f", 0.1675, 0.0207, 0.407], ["Cl", "8f", 0.1237, 0.3321, 0.8368]], "relaxed_in": "r²SCAN+rVV10", "starting_structure": "a measured one from the Crystallography Open Database"}, "values": {"electron_mass_mₑ": 7.1, "electron_masses_by_direction_mₑ": {"at 6° from c": 4.6, "at 6° from the normal to the bc plane": 7.7, "along b": 13}, "electron_density_of_states_mass_mₑ": 8.0, "effective_density_of_conduction_states_at_300_K_per_cm3": 5.7e+20, "conduction_bottom_at": "Γ", "distance_to_the_next_conduction_band_eV": 0.06, "hole_mass_mₑ": 5.4, "hole_masses_by_direction_mₑ": {"along c": 2.0, "along b": 18, "along a": "over 50"}, "hole_density_of_states_mass_mₑ": 9.0, "effective_density_of_valence_states_at_300_K_per_cm3": 6.7e+20, "valence_top_at": "Γ", "distance_to_the_next_valence_band_eV": 0.32}, "ground_state": {"method": "r²SCAN+rVV10", "program": "dft", "energy_above_hull_meV_per_atom": 218, "magnetic_order": "none"}, "notes_on_the_results": {"notes": ["Holes, whose edge lies at Γ: 2.02 mₑ along c, 17.5 along b and 450 along a, with a harmonic mean of 5.40. Their density-of-states mass, with all bands and valleys, is 8.97 mₑ. At the edge's own wavevector, the next band lies 0.48 eV lower. Among the states within 0.1 eV of the edge, that vertical distance falls to about 0.32 eV.", "The remaining notes are on the crystal's structure and ground state.", "Its volume ends 8% smaller than in the measured structure from which it began. The calculation leaves out thermal and zero-point expansion."], "on_the_method": {"known_error": "We have no test on crystals of molecules or on bands as narrow as its electrons' and holes', whose masses depend strongly on the functional, and whose real carriers often hop as small polarons."}}, "run_times": {"this_property": ["r²SCAN+rVV10 single point with band energies, 6 runs (30 atoms, 30 k-points): from 7 s (bands at 1 k-point) to 22 s (bands at 320 k-points) on 16 vCPUs (AMD EPYC), summing to 78 s.", "BoltzTraP2, band interpolation and Boltzmann transport (30 atoms, 4 bands, 337 irreducible k-points): 5 s on 4 vCPUs (AMD EPYC).", "Together these used 21 vCPU-minutes."]}}